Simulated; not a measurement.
{"property": "core-level binding energies and their shifts (XPS)", "surface": "bare Mo(110)", "species": "What this step leaves on the surface.", "step": "Dissociative adsorption, on bare Mo(110): TiCl₄ dissociates at its bond to Cl", "equation": "TiCl₄ → TiCl₃* + Cl*", "notation": "A star marks what is bound to the surface.", "molecules": ["TiCl₄, titanium tetrachloride"], "structure_from": "r²SCAN+rVV10 in our DFT code relaxed it, after a search with a learned potential. In that functional the step's energy is -3.95 eV, where a negative one is downhill. That doesn't show that the step occurs, and the product may have lower forms.", "series": ["Core levels after a step on several surfaces: TiCl₄ dissociates at its bond to Cl, changing the surface", "Core levels after a step on bare Mo(110): MCl₄ dissociates at its bond to Cl, changing the central atom M", "Core levels after a step on bare Mo(110): TiL₄ dissociates at its bond to L, changing the ligand L", "Core levels after a step on bare Mo(110): TiCl₄ loses one Cl after another, the first as it arrives from the gas, changing the number of ligands already lost"], "slab": "The slab was cut from the bulk crystal, with 4 atomic layers. The lowest 2 are held at the bulk's places. Here its cell has 64 Mo, Ti and 4 Cl in all, on 1.12 nm², which makes 0.89 of the added species per nm².", "definition": "A binding energy is the energy that takes one electron out of that atom's core shell, with the other electrons relaxed and the nuclei held, as in the main line of an X-ray photoelectron spectrum (XPS). It counts from the Fermi level. For a shift from a gas, the clean face's work function is added. A shift is this line less the other, so that a positive one is a higher binding energy. Its initial-state part is the change in the depth of the shell's Kohn–Sham level without a hole, and its final-state part is the rest, which is negative where the hole is better screened. Satellites, multiplets and vibrations are left out.", "method": "Plane-wave PAW DFT in VASP 6.6.1, in r²SCAN, RPBE and PBEsol, all on that one structure, with a cutoff of 450 eV, real-space projectors, Gaussian smearing of 0.15 eV, a Γ-centred 3×3 mesh, and the Coulomb kernel cut off across the vacuum. The PAW files are Mo_sv, Ti_sv and Cl_GW. Each energy is the difference of two self-consistent total energies, with and without the hole (ΔSCF). The hole is spherical and has no spin, and the rest of the core is frozen. The runs have no spin. The electron goes to the Fermi level. Our own classical correction, for a charge and its mirror image with the calculated dipole, takes out the repulsion of the hole's periodic images. Charges are Bader's, from critic2, and count the hole's own. They're only a rough guide to a shift, since a hole makes its atom's basin swell, and the border between two atoms of one element moves easily. So a species' gain of Bader electrons overstates what the hole draws from the slab, most of all where its atom is bonded to the surface. A bond here is a distance within about 0.4 Å of the sum of two covalent radii.", "scale": "The calculation gives only differences, so each functional is made to match one measured line of each element, which no shift depends on: Ti 2p3/2 at 453.8 eV from the Fermi level in titanium (as given by the X-Ray Data Booklet); Cl 2p3/2 at 207.39 eV in HCl gas (as given by Beach, 1985); Mo 3d5/2 at 227.9 eV from the Fermi level in molybdenum (as given by the X-Ray Data Booklet).", "known_errors": "Our lab check was on faces of metals, clean and with atoms or small molecules. r²SCAN missed 19 measured shifts of the substrate's own top atoms by 0.07 eV on average, or 20% of their mean size (RPBE by 0.06 eV and PBEsol by 0.06 eV), and by 0.1 at most, and had the right sign in 15 of the 15 of 0.2 eV or more. It missed 34 binding energies by 0.20 eV on average, or 0.05% (RPBE by 0.26 eV and PBEsol by 0.27 eV), and by 0.7 at most. In a change of those from one species or surface to another it missed by 0.29 eV, or 23% of the changes' mean size. That met our own marks. It had no case like this one, with such a species on this sort of substrate, so these values' errors may be larger. A transition metal's own line in a compound is less sure: r²SCAN missed 6 measured shifts of Ti, Cr, Fe and Co between gases by 0.45 eV on average, or 18% (HSE06 by 0.30 eV). The scale of Ti is set in a metallic crystal, and carries over to other materials less well. On such scales r²SCAN's binding energies of gases were off from measurements by -0.1 to +0.1 eV for Sn, -1.2 to -0.3 eV for Ti, -1.1 to -0.3 eV for Cr, +0.3 to +0.4 eV for Fe and +0.2 to +0.9 eV for Co (at most 0.3%), and no other element was tested. A distance between such a line and another element's has that error too, and shifts between like compounds should be surer. On the molecules by which we chose the PAW files, r²SCAN's shifts differed on average from those of all-electron PySCF, whose whole core relaxes, by 0.09 eV for Ti (3%; 3 molecules; 0.10 eV in the final-state part alone), 0.09 eV for Cl (3%; 7 molecules; 0.03 eV in the final-state part alone) and 0.17 eV for Mo (3%; 4 molecules; 0.04 eV in the final-state part alone). In tests on Al, Cu or Ru, a line moved by 0.02 eV on average and 0.07 at most with the holes twice as far apart, at the same coverage (6 holes, in PBEsol); by 0.01 eV on average and 0.02 at most with a finer k-mesh (6 holes, in PBEsol); by 0.04 eV on average and 0.14 at most with a cutoff of 600 eV and exact projectors (6 holes, in r²SCAN). At the top of a tall species the holes' distance moved one by 0.11 eV. No thicker slab of a metal was tested. No shift of a surface species from a free molecule was checked against measurements, and such a one also has the error of the face's vacuum level. The lines are for this coverage, and include the field of the species in the other cells. In three PBEsol tests outside metals, a quarter of the coverage moved a line by 0.14 to 0.37 eV, or 14 to 27% of the species' change to the vacuum level. A line also depends on its structure: bonds 0.02 Å shorter moved one molecule's Hf 4f by 0.22 eV.", "substrate": {"about": "Its own lines are of a hole in a supercell of 64 atoms of the bulk crystal, at the slab's calculated lattice. The scales' crystals have lattices of their own, so even a pure metal's line can differ a little from the one that sets its scale.", "binding_energy_eV": {"Mo 3d5/2": {"r²SCAN": 227.9, "RPBE": 227.9, "PBEsol": 227.9}}, "clean_face's_work_function_eV": {"r²SCAN": 4.63, "RPBE": 4.45, "PBEsol": 4.74}, "work_function_with_the_species_in_r²SCAN_eV": 4.16}, "lines": [{"line": "Ti 2p3/2", "atom": "Ti1", "which_is": "Ti in Cl3Ti, bonded to 3 Cl, and to 3 Mo of the surface", "atoms_like_it_with_itself": 1, "bond_lengths_ang": {"Cl": [2.32, 2.46, 2.48], "surface Mo": [2.57, 2.59, 2.86]}, "height_over_the_clean_face's_outermost_heavy_atom_ang": 2.1, "doubt": "So cases with and without spin compare poorly.", "binding_energy_eV": {"RPBE": 454.11, "PBEsol": 454.11}, "shifts": [{"from": "free TiCl4's Ti bonded to 4 Cl", "eV": {"RPBE": -6.04, "PBEsol": -5.71}, "initial-state_part_in_r²SCAN_eV": -2.44, "final-state_part_in_r²SCAN_eV": -3.79}], "in_r²SCAN": {"bader_charge_without_and_with_the_hole_e": [1.3, 0.95], "species'_gain_of_bader_electrons_with_the_hole": 1.27, "correction_for_the_hole's_images_already_included_eV": 0.0}}, {"line": "Cl 2p3/2", "atom": "Cl2", "which_is": "Cl, bonded to 3 Mo of the surface", "atoms_like_it_with_itself": 1, "bond_lengths_ang": {"surface Mo": [2.51, 2.57, 2.58]}, "height_over_the_clean_face's_outermost_heavy_atom_ang": 2.0, "binding_energy_eV": {"r²SCAN": 199.38, "RPBE": 199.41, "PBEsol": 199.44}, "shifts": [{"from": "free TiCl4's Cl bonded to Ti", "eV": {"r²SCAN": -2.01, "RPBE": -2.06, "PBEsol": -1.85}, "initial-state_part_in_r²SCAN_eV": 0.64, "final-state_part_in_r²SCAN_eV": -2.65}], "in_r²SCAN": {"bader_charge_without_and_with_the_hole_e": [-0.66, -0.12], "species'_gain_of_bader_electrons_with_the_hole": 0.51, "correction_for_the_hole's_images_already_included_eV": 0.0}}, {"line": "Cl 2p3/2", "atom": "Cl3", "which_is": "Cl in Cl3Ti, bonded to Ti, and to 2 Mo of the surface", "atoms_like_it_with_itself": 1, "bond_lengths_ang": {"Ti": [2.46], "surface Mo": [2.56, 2.87]}, "height_over_the_clean_face's_outermost_heavy_atom_ang": 2.3, "binding_energy_eV": {"r²SCAN": 199.27, "RPBE": 199.26, "PBEsol": 199.29}, "shifts": [{"from": "free TiCl4's Cl bonded to Ti", "eV": {"r²SCAN": -2.12, "RPBE": -2.2, "PBEsol": -2.0}, "initial-state_part_in_r²SCAN_eV": 0.42, "final-state_part_in_r²SCAN_eV": -2.54}], "in_r²SCAN": {"bader_charge_without_and_with_the_hole_e": [-0.68, -0.11], "species'_gain_of_bader_electrons_with_the_hole": 0.59, "correction_for_the_hole's_images_already_included_eV": -0.01}}, {"line": "Cl 2p3/2", "atom": "Cl4", "which_is": "Cl in Cl3Ti, bonded to Ti, and to 2 Mo of the surface", "atoms_like_it_with_itself": 1, "bond_lengths_ang": {"Ti": [2.48], "surface Mo": [2.61, 2.61]}, "height_over_the_clean_face's_outermost_heavy_atom_ang": 2.2, "binding_energy_eV": {"r²SCAN": 199.65, "RPBE": 199.64, "PBEsol": 199.67}, "shifts": [{"from": "free TiCl4's Cl bonded to Ti", "eV": {"r²SCAN": -1.74, "RPBE": -1.82, "PBEsol": -1.62}, "initial-state_part_in_r²SCAN_eV": 0.87, "final-state_part_in_r²SCAN_eV": -2.61}], "in_r²SCAN": {"bader_charge_without_and_with_the_hole_e": [-0.7, -0.14], "species'_gain_of_bader_electrons_with_the_hole": 0.59, "correction_for_the_hole's_images_already_included_eV": 0.0}}, {"line": "Cl 2p3/2", "atom": "Cl5", "which_is": "Cl in Cl3Ti, bonded to Ti, and to Mo of the surface", "atoms_like_it_with_itself": 1, "bond_lengths_ang": {"Ti": [2.32], "surface Mo": [2.6]}, "height_over_the_clean_face's_outermost_heavy_atom_ang": 2.7, "binding_energy_eV": {"r²SCAN": 199.07, "RPBE": 199.07, "PBEsol": 199.08}, "shifts": [{"from": "free TiCl4's Cl bonded to Ti", "eV": {"r²SCAN": -2.32, "RPBE": -2.4, "PBEsol": -2.21}, "initial-state_part_in_r²SCAN_eV": 0.11, "final-state_part_in_r²SCAN_eV": -2.43}], "in_r²SCAN": {"bader_charge_without_and_with_the_hole_e": [-0.67, -0.09], "species'_gain_of_bader_electrons_with_the_hole": 0.63, "correction_for_the_hole's_images_already_included_eV": -0.01}}, {"line": "Mo 3d5/2", "atom": "Mo6", "which_is": "surface Mo bonded to 10 Mo, and to Ti and Cl of the species", "atoms_like_it_with_itself": 3, "bond_lengths_ang": {"Mo": "2.63 to 3.20", "species Ti": [2.59], "species Cl": [2.61]}, "height_over_the_clean_face's_outermost_heavy_atom_ang": 0.0, "binding_energy_eV": {"r²SCAN": 227.66, "RPBE": 227.66, "PBEsol": 227.66}, "shifts": [{"from": "the substrate's own line", "eV": {"r²SCAN": -0.24, "RPBE": -0.24, "PBEsol": -0.23}, "initial-state_part_in_r²SCAN_eV": -0.18, "final-state_part_in_r²SCAN_eV": -0.06}], "in_r²SCAN": {"bader_charge_without_and_with_the_hole_e": [-0.04, -0.49], "range_of_the_like_atoms'_initial-state_shifts_from_this_one_eV": [-0.09, 0.25], "correction_for_the_hole's_images_already_included_eV": 0.0}}, {"line": "Mo 3d5/2", "atom": "Mo7", "which_is": "surface Mo bonded to 10 Mo, and to Cl of the species", "atoms_like_it_with_itself": 5, "bond_lengths_ang": {"Mo": "2.67 to 3.19", "species Cl": [2.87]}, "height_over_the_clean_face's_outermost_heavy_atom_ang": 0.0, "binding_energy_eV": {"r²SCAN": 227.74, "RPBE": 227.73, "PBEsol": 227.74}, "shifts": [{"from": "the substrate's own line", "eV": {"r²SCAN": -0.15, "RPBE": -0.17, "PBEsol": -0.16}, "initial-state_part_in_r²SCAN_eV": -0.01, "final-state_part_in_r²SCAN_eV": -0.14}], "in_r²SCAN": {"bader_charge_without_and_with_the_hole_e": [0.07, -0.35], "range_of_the_like_atoms'_initial-state_shifts_from_this_one_eV": [-0.01, 0.05], "correction_for_the_hole's_images_already_included_eV": 0.0}}], "agreement_of_the_functionals": {"shifts_whose_sign_they_agree_on": 7, "shifts_whose_sign_they_disagree_on": 0, "their_mean_span": "0.19 eV, or 9% of the shifts' mean size"}, "clean_face's_top_atoms'_binding_energies_in_r²SCAN_eV": ["Mo bonded to 10 Mo, 0.0 Å deep: 227.71", "Mo bonded to 14 Mo, 2.1 Å deep: 228.03"], "structure": {"about": "In Å, with z along the outward normal. The atoms with lines are numbered, and the rest of the species and the slab's nearest atoms follow.", "cell_ang": [[10.891, 0.0, 0.0], [-3.63, 10.268, 0.0], [0.0, 0.0, 20.0]], "atoms": ["Ti1 0.00 0.00 0.00", "Cl2 -3.49 2.90 -0.15", "Cl3 2.00 -1.41 0.22", "Cl4 -1.38 -2.06 0.06", "Cl5 0.36 2.21 0.61", "Mo6 -1.40 -0.58 -2.10", "Mo7 2.33 -3.11 -2.07", "Mo -2.18 1.93 -2.06", "Mo 1.41 -0.50 -2.09", "Mo -4.98 2.05 -2.06", "Mo -3.18 4.58 -2.07", "Mo 0.47 2.01 -1.98", "Mo -0.39 -3.19 -2.08", "Mo -2.26 -1.85 -4.27", "Mo 3.20 -1.84 -4.24", "Mo 3.20 -5.66 -2.12", "Mo 5.02 -3.11 -2.11", "Mo 1.39 -4.39 -4.25", "Mo -0.41 0.73 -4.26", "Mo -4.13 -0.54 -2.13", "Mo -3.18 -3.11 -2.13", "Mo -3.15 0.74 -4.22", "Mo 4.09 -4.40 -4.23", "Mo 0.47 -1.85 -4.24", "Mo 4.16 -0.55 -2.12", "Mo -2.30 -5.66 -2.12"]}, "run_times": ["the ground state of a slab in VASP, in PBEsol and then RPBE and then r²SCAN (69 atoms): 3,431 s on 16 vCPUs (AMD EPYC).", "a core hole of a slab in VASP, in PBEsol and then RPBE and then r²SCAN, 7 runs (69 atoms): 1,853 to 4,983 s each on 16 vCPUs (AMD EPYC, Intel Xeon)."]}